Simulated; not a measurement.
{"formula": "Ba2EuCmO6", "space_group": "Fm-3m", "property": "relaxed structure and formation energy", "method": {"name": "r²SCAN", "program": "dft", "known_error": "On compounds of Pa to Cm in our tests, with or without rVV10, it missed over 50 measured formation enthalpies by 0.07 to 0.08 eV per atom and 147 volumes by 2.2% on average."}, "notes": ["DFT took every step of the relaxation. No distortion of lower symmetry was looked for, except any that an order of spins or orbitals brings, so the crystal may be unstable against one.", "The values with spin–orbit coupling rest on a further run, with no atom moved and the spins started along c. All the others leave it out. With Pa to Cm we haven't tested the coupling's effect on the formation energy against measurement, and it can differ much between functionals and between programs.", "The hull is built from a list of measured and predicted phases of these elements, in the same method. Most of those were relaxed by a learned potential and then loosely by DFT, which in a few left the potential's cell as it was.", "In our tests the cohesive energies of Th to Cm missed by up to 1 eV per atom.", "The density takes Cm's mass number as 247.", "Our list of phases has no other structure of this formula, so none was compared.", "Nearly all the compounds of Cm from which the hull is built are copies of like elements' compounds, so a missing competing phase is likelier than usual.", "r²SCAN puts Eu's filled 4f levels too high, which narrows the gap of a compound of divalent Eu or closes it, and its volume can be 5% too small. It also binds trivalent Eu too weakly, by about 0.6 eV for each Eu atom beyond its usual error, in our test against measurement.", "Curium has no stable isotope, so this crystal is radioactive.", "Beside the open 4f shell of trivalent Ce, Eu or Yb, the gap in r²SCAN usually opens at the 4f levels, and was 4 to 8 times too narrow in our tests on five oxides.", "With spin–orbit coupling a gap in r²SCAN is usually too narrow, so it needn't be nearer the real one than the gap without.", "r²SCAN can choose the wrong magnetic order, or give one to a crystal that really has none."], "caution": "Some of these results are doubtful; see the notes after them.", "structure": {"cell": {"a": 8.758}, "sites": [["Ba", "8c", 0.25, 0.25, 0.25], ["Eu", "4a", 0, 0, 0], ["Cm", "4b", 0.5, 0.5, 0.5], ["O", "24e", 0.2547, 0, 0]], "relaxed_in": "r²SCAN", "before_relaxation": {"source": "a guess, made by putting other elements into another crystal's structure, with its cell estimated from like compounds, by learned potentials and a fit to DFT's volumes", "space_group": "Fm-3m", "cell": {"a": 8.663}, "sites": [["Ba", "8c", 0.25, 0.25, 0.25], ["Eu", "4a", 0, 0, 0], ["Cm", "4b", 0.5, 0.5, 0.5], ["O", "24e", 0.259, 0, 0]]}}, "values": {"formation_energy_eV_per_atom": -2.896, "energy_above_hull_meV_per_atom": 15, "cohesive_energy_eV_per_atom": 5.6, "band_gap_eV": 0.18, "gap_is_direct": false, "least_direct_gap_eV": 0.24, "density_g_per_cm3": 7.61, "volume_Å3_per_atom": 16.79, "magnetic_order": "ferromagnetic", "kind_of_order_is_decided_in_this_method": false, "net_moment_μB_per_formula_unit": 11.0, "formation_energy_with_spin_orbit_eV_per_atom": -2.943, "band_gap_with_spin_orbit_eV": 0.0, "dimensions_of_bonding": 3, "is_polar": false, "nearest_neighbours_Å": {"Cm–O": 2.15, "Eu–O": 2.23, "Ba–O": 3.1}, "neighbours": {"Ba": "12 O at 3.10 Å [BaO₁₂ cuboctahedron]", "Eu": "6 O at 2.23 Å [EuO₆ octahedron]", "Cm": "6 O at 2.15 Å [CmO₆ octahedron]", "O": "1 Cm at 2.15 Å, 1 Eu at 2.23 Å and 4 Ba at 3.10 Å"}, "shortest_distances_of_other_pairs_Å": {"Ba–Eu": 3.79, "Ba–Cm": 3.79}, "lowest_mixture_of_other_formulas": [{"formula": "BaCmO3", "space_group": "Pnma", "share_of_atoms": 0.5, "formation_energy_eV_per_atom": -3.057, "structure_is_by_analogy": true}, {"formula": "BaEu2O4", "space_group": "Pnma", "share_of_atoms": 0.35, "formation_energy_eV_per_atom": -3.057, "structure_is_from": "the Materials Project"}, {"formula": "BaO2", "space_group": "I4/mmm", "share_of_atoms": 0.15, "formation_energy_eV_per_atom": -2.087, "structure_is_from": "the Materials Project"}], "energy_above_that_mixture_meV_per_atom": 15}, "notes_on_the_results": {"notes": ["Opposed spins lay about as low or lower in the rougher runs, and that order may not have been relaxed in the structure by which parallel spins then gained, so the kind of order isn't decided.", "Through its 12 O, Ba shares faces with 6 Ba, 4 Eu and 4 Cm, and corners with 12 Ba. Through its 6 O, Eu shares faces with 8 Ba, and corners with 6 Cm. Through its 6 O, Cm shares faces with 8 Ba, and corners with 6 Eu.", "The formation energy is relative to bcc Ba, distorted bcc Eu (antiferromagnetic in r²SCAN), antiferromagnetic distorted double hcp Cm and O₂ molecules.", "The relaxed crystal is itself among the listed phases, one built by analogy with a form of Ba₂NdPuO₆.", "Its Eu has a moment of about 6 μB, which marks it as trivalent, or nearly so. The real trivalent ion has no moment in its ground state, since its orbital moment, which is left out here, cancels its spin. r²SCAN also puts its one empty majority-spin 4f level at or just above the Fermi level, which closes any real gap or makes it far too narrow.", "A distortion to a lower symmetry strains the crystal by up to 0.6% and shifts atoms by up to 0.05 Å, which is averaged out in the structure that is given. Before that averaging, Cm has 6 O (2 at 2.08 and 4 at 2.18 Å); Eu has 6 O (4 at 2.21 and 2 at 2.27 Å).", "The band gap is indirect, from a point near k = (0.97, 0.47, 0) to L. Both edges of the gap belong to the majority spin. The least direct gap within one spin lies at L. Here k is in the reciprocal axes of the conventional cell.", "With spin–orbit coupling it has no gap, as the valence and conduction bands, of both spins together, touch."]}, "run_times": {"relaxation_and_ground_state": ["r²SCAN single point, 7 runs (10 atoms, spin-polarised): from 10 s (4×4×4 k-mesh) to 30 s (6×6×6 k-mesh) on 4 vCPUs (AMD EPYC), summing to 2.2 min.", "r²SCAN single point, 10 runs (spin-polarised): from 17 s (10 atoms, 6×6×6 k-mesh, light settings) to 2.9 min (40 atoms, 64 k-points, light settings) on 16 vCPUs, summing to 13 min.", "r²SCAN relaxation, 6 runs (spin-polarised): from 38 s (20 atoms, 64 k-points, 5 steps) to 12 min (40 atoms, 128 k-points, 5 steps) on 16 vCPUs, summing to 19 min.", "r²SCAN single point with band energies, 2 runs (10 atoms, 6×6×6 k-mesh, spin-polarised): 23 s (bands at 95 k-points) and 25 s (bands at 57 k-points) on 16 vCPUs (Intel Xeon).", "r²SCAN single point with band energies, 2 runs (10 atoms, spin-polarised): 33 s (75 k-points, bands at 15 k-points) and 65 s (6×6×6 k-mesh, bands at 31 k-points) on 4 vCPUs (Intel Xeon).", "r²SCAN+SOC single point with band energies (10 atoms, 75 k-points, bands at 15 k-points): 1.8 min on 16 vCPUs (Intel Xeon).", "Together these used 9.4 vCPU-hours."]}}